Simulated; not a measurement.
{"film": "amorphous In–Zn oxide (In:Zn = 1:3)", "defect": "an added H₂ molecule", "series": "H₂ molecules in amorphous In–Zn oxide (In:Zn = 1:3), from site to site", "method": "Plane-wave PAW DFT in our DFT code, at the one k-point (¼, ¼, ¼) and at the film's own fixed lattice. r²SCAN found the structures, with the middle of a smooth cutoff at 330 eV in the searches and then at 540 eV. HSE06, DD-PBE0 and HISS are single points at those structures, at 510 eV. DD-PBE0 has 1/ε∞ = 0.252 of exact exchange, by the film's calculated ε∞, and HISS is a double range-separated hybrid. An even number of electrons was relaxed without spin, and then tested for a lower magnetic state in r²SCAN, but in the hybrids only at saddles with a narrow gap. \"HSE06, relaxed\" is no single point, but has each structure converged again in HSE06. At each charge DFT relaxed starting structures about the site, and for a full shell that stayed there a learned potential proposed more. The lowest form at the site was taken, which needn't be the lowest in the cell. Where hops were searched, it then settled, step by step, into any lower minimum that it reaches with its electrons kept, either over less than 0.2 eV or, if that minimum is no hop away, by a way no higher than its lowest hop. Values are for the settled form unless they say otherwise. Only intact H₂ was searched, and a split pair may lie lower. Its turning is treated as a harmonic vibration, which is crude in a wide void. A formation energy has the Fermi level at the conduction edge, counts O from ½O₂ and H from ½H₂ at rest, and has Kumagai and Oba's correction for a charge's images. A level (q/q′) is the Fermi level at which those charges tie. Levels are counted from the same method's conduction edge in the perfect cell, with its atoms at rest, so a negative one is in the gap and a positive one in the band. That edge is at Γ, from a 2×2×2 mesh. Electrons that spread over more than a quarter of the atoms are the band's, and give no value. Atoms' shares and charges, lengths and harmonic wavenumbers are r²SCAN's. A free energy adds the ideal gas and three modes for each atom that comes or goes, and no other change in the film's vibrations or edges. To see whether the glass itself had relaxed, each full shell's form was undone, with any missing O put back in the best of up to 25 holes. A form one hop away wasn't, and may include such a gain. It's the end of one of the lowest few hops, and others may end lower. In, Ga and Zn count as bonded to O within 2.65, 2.35 and 2.5 Å, and to H within 2.45, 2.2 and 2.25. A bond to O is broken or made if it passes that by 0.15 Å on both sides. Coordinates are in Å from the O, the vacant site, the H or the middle of two H.", "film's_making": "The film is modelled by 7 cubic, periodic and stoichiometric cells of 153 atoms, with no surface and no hydrogen of their own. A learned potential cooled each from a melt, at 30 K/ps from 1,900 to 700 K, at no pressure. Most compositions were cooled more slowly, but those like this one then tend to crystallise. 3 more of this film's cells were dropped for beginning to crystallise. r²SCAN relaxed the cells to zero pressure, though a cube keeps a shear stress of about 1 GPa, and aged them: it put a vacancy (neutral, and +2) or a proton at each O, or a hydride beside each metal atom, relaxed, undid that and relaxed again, and kept any form that was over 0.04 eV lower with no O–O or metal–metal bond. A wider search can still find lower ones. A sputtered or ALD film isn't made so, and its structure may differ.", "known_errors": "At 34 sites r²SCAN's search was repeated with twice the effort and another seed. Of their 60 forms, 49 kept their energy within 0.05 eV. Seven came out lower, by up to 0.4 eV (about 30% of r²SCAN's gap), and four higher, by up to 0.75. Forms in five compositions were relaxed again in cells eight times as large, in r²SCAN at the lower cutoff and with no new search. Some bare vacancies then gave their electrons to the band, and fell by 0.4 to 1.5 eV (30% of r²SCAN's gap or more), so the small cell can hold forms that a film wouldn't. They were all three neutral ones whose filled level lay within 0.3 eV of the conduction edge, three of 13 from there to 0.7, and seven of nine at +1 within 0.6, but none of 13 deeper forms. With electrons kept at the defect, 39 levels moved by 0.05 eV (root mean square; 4% of that gap), and 81 formation energies by 0.06, but 20 others, in which more than five atoms move over 0.5 Å, by 0.18 (15%). At the same structures, 16 r²SCAN levels differed in VASP by 0.04 eV, and 40 formation energies by 0.07 (root mean squares; 3 and 5% of the gap). From each method's conduction edge, 29 levels lay on average 0.57 eV higher in r²SCAN than in the RPA with G₀W₀'s edge, and 0.40 higher in HSE06 (19 and 14% of G₀W₀'s gap). DD-PBE0's and HISS's differed from the RPA's by 2 and 5% of it (root mean squares), though their gaps are 17% wider.", "lab_check": "We found no measured energy of H₂ in such a film, so that is unchecked. In crystalline ZnO, r²SCAN's harmonic H–H stretch was 1.4% under the one that measured lines imply.", "cell": {"atoms": "In18 Zn54 O81", "side_Å": 12.4, "film's_density_g/cm³": 6.03}, "site": "cell 5, site 95, an O that was chosen beside its cell's widest void", "cell's_gap_eV": {"r²SCAN": 1.01, "HSE06": 2.14, "DD-PBE0": 2.84, "HISS": 3.02, "HSE06, relaxed": 2.17}, "charges": [{"charge": "0", "starting_structures": "33, of which 5 went to another place or bonding", "hydrogen_is": "one H on metal and a hydroxyl", "hydrogen": [{"nearest_O_Å": 1.017, "next_O_Å": 3.07, "between_those_O_Å": 3.73, "nearest_O's_metals": "Zn at 1.97 Å (4 O), Zn at 2.00 Å (4 O), Zn at 2.05 Å (4 O)", "other_H_Å": 1.303, "Bader_charge_e": 0.56}, {"nearest_O_Å": 2.31, "its_metals": "Zn at 1.63 Å (4 O)", "other_H_Å": 1.303, "Bader_charge_e": -0.44}], "from_the_chosen_site_Å": 2.61, "film's_change": {"furthest_move": "O by 0.33 Å"}, "atoms_within_3.5_Å_xyz": "H 0.16 0.42 -0.47; H -0.16 -0.42 0.47; O 0.46 0.93 -1.30; Zn -1.17 -1.66 0.14; Zn 1.94 -0.23 -1.97; O -2.77 -0.18 0.20; Zn 0.65 -0.95 2.60; Zn -1.01 0.70 -2.60; O 2.22 0.39 1.95; O 0.70 -2.52 1.46; Zn 0.62 2.95 -1.03; Zn 2.39 -2.21 0.59; Zn -2.53 0.42 2.09; O -0.85 -2.84 -1.50; O -1.03 -0.24 3.16; O 3.21 -0.94 -0.67; O 0.37 3.31 0.85; In 1.46 2.26 2.23", "H's_wavenumbers_cm⁻¹": [2698, 1484, 1094, 1090, 888, 591], "formation_energy_eV": {"r²SCAN": 0.06, "HSE06": 0.07, "DD-PBE0": 0.05, "HISS": -0.05, "HSE06, relaxed": 0.06}, "a_lower_form_one_hop_away": {"hop": "both H move", "barrier_in_r²SCAN_eV": 0.45, "formation_energy_eV": {"r²SCAN": -0.28, "HSE06": -0.07, "DD-PBE0": -0.1, "HISS": -0.21, "HSE06, relaxed": -0.08}}, "to_add_for_a_free_energy_eV": {"for its H, against 0.05 bar of H₂": {"100 °C": 0.72, "250 °C": 0.96, "400 °C": 1.21}}}], "notes": ["At charge 0, it settled outside the places or the bonding that were searched, and the values are for where it went."], "note_on_the_runs": "A run of rough relaxations has up to four, with the time of all and the steps of the longest.", "run_times": ["rough r²SCAN relaxations of a search, in our DFT code, 13 runs (153 to 155 atoms): 26 to 684 s each on 8 vCPUs (AMD EPYC).", "relaxations with a learned potential, and not DFT (155 atoms): 6 s on one shared H100.", "r²SCAN relaxation and single point, in our DFT code, 2 runs (153 to 155 atoms): 205 to 266 s each on 8 vCPUs (AMD EPYC).", "single points in HSE06, DD-PBE0, HISS, with the search for lower states, in our DFT code, 2 runs (153 to 155 atoms): 33 to 40 s each on one H200.", "HSE06 relaxation and single point, in our DFT code, 2 runs (153 to 155 atoms): 17 to 20 s each on one H200.", "r²SCAN force constants by finite differences, in our DFT code (155 atoms): 440 s on 8 vCPUs (AMD EPYC).", "the molecule H₂ in each method, in our DFT code (2 atoms): 55 s on one H200.", "single points in r²SCAN, HSE06, DD-PBE0, HISS, with the search for lower states, in our DFT code (153 atoms): 93 s on one H200.", "single points in HSE06, with the search for lower states, in our DFT code (153 atoms): 32 s on one H200."]}